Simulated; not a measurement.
{"title": "On fluorinated bixbyite In₂O₃(111), with 3.4 F per nm², Hhfac hands one hfac to one In atom, and leaves with one of the surface's halogen atoms", "sort": "barrier of a ligand exchange", "process": "A model of a step in thermal atomic layer etching. Materials and reagents are varied systematically, so this pair needn't be a known or workable etch.", "equation": "F* + Hhfac → hfac* + HF", "notation": "A star marks what is bound to the surface. Each gas is the one written molecule, though some would condense or form dimers, as those of Al and Ga do strongly. hfac is hexafluoroacetylacetonate.", "surface": "fluorinated bixbyite In₂O₃(111), with 3.4 F per nm². The reacting atom is one of the top In atoms, chosen for its bonds to F. It starts with 3 O and 3 F as neighbours, of which no F is terminal. Only paths that hand the ligand to that atom were searched.", "series": [{"series": "On fluorides and fluorinated surfaces, Hhfac hands one hfac to a metal atom, and leaves with one of the surface's halogen atoms", "what_changes": "the surface", "here": "fluorinated bixbyite In₂O₃(111), with 3.4 F per nm²"}, {"series": "On fluorinated bixbyite In₂O₃(111), with 3.4 F per nm², HL hands one L to one In atom, and leaves with one of the surface's halogen atoms", "what_changes": "the ligand L", "here": "hfac"}], "method": {"slab": "The slab was cut from the bulk crystal, with 3 trilayers, of which the lowest is held. Some of the top layer's O were each exchanged for two F, at places that were sought with the learned potential PET-MAD and ranked in r²SCAN+rVV10. Its back has the same ending, which is held too. For this record DFT relaxed all but the 43 held atoms of the slab's 126 (In₄₈O₆₆F₁₂), in a periodic cell of 14.32 by 14.32 Å at 120° (1.78 nm²) that is 27.5 Å high.", "dft": "Plane-wave PAW DFT, with a cutoff of 570 eV (around which the plane waves fade out), a 2×2 mesh of k-points shifted from Γ by 0.5 and 0.5 of a step, Gaussian smearing of 0.02 eV and a dipole correction. Each gas is one molecule in a box, at the same cutoff. Structures were converged on r²SCAN+rVV10's own forces, to 0.03 eV/Å unless a doubt says otherwise, by our optimiser, in which a learned potential only chooses the next point. Each energy is then a single point with a search for lower electronic states, magnetic ones included. The values in HSE06-D3(BJ), rev-vdW-DF2, RPBE and ωB97M-V are such single points on r²SCAN+rVV10's structures, and not those methods' own minima or saddles. RPBE has no dispersion term, so can put a state that dispersion binds, as it does a large adsorbed molecule, far too high.", "search": "Paths were searched with the potential PET-MAD (PET-MAD-S 1.6, learned from r²SCAN without spin), with D3(BJ) added. From 24 choices of reacting atoms it relaxed 206 poses with the bonds half made, tried to climb from 39 of them to saddles, and drove the bonds from 20 other starts, and found 12 paths, repeats included. The choices were of these sorts: H goes to a bridging F of the same In atom; H goes to a bridging F that isn't bonded to that In atom. 6 of the lowest paths were then tried in DFT. The record gives one that runs downhill from the gas if there is one, and otherwise the lowest, preferring those without side reactions. A lower path, or another reaction altogether, may exist. Any barrier between the gas and the path's start wasn't searched for in DFT. Where a path's products lie above its saddle, it was ranked mostly by their energy in the potential. DFT relaxed the surface after the step from a given start, which one of this case's own DFT runs had met and passed over.", "warnings": "The optimiser's points go through the program's interface for dynamics, which can warn of a trajectory's energy whenever the search jumps to an unrelated structure. A real change of electronic state at a given structure shows against its single point, and is then listed as a doubt."}, "known_errors": ["This sort missed our check against the temperatures at which chlorosilanes begin to exchange Cl for F on fluoride powders, which tests only an order. Over 14 cases, the path's highest point over the free reagent in r²SCAN+rVV10 put 16 of 22 like pairs (73%) in the measured order, where the mark was 75% and chance gives 50%. No other reagent or sort of surface was tested. Si(CH₃)₄, which doesn't react, lay above SiCl₄ on 5 of the 5 fluorides that have both values, where the mark was 5 of 6. No single step's measured barrier was found.", "A search with twice the effort and another seed led DFT to a highest saddle or a product over 0.1 eV lower in 8 of 28 repeated cases (by up to 1.19 eV), and to another sort of outcome in 3. On bare oxides alone, it found a lower one in 4 of 7. A finer k-mesh changed 14 cases' energies by 0.003 eV on average (0.4% of their mean size), and by at most 0.01.", "Molecules and crystals passed our check of the changes between like cases, against measured or tabulated enthalpies, which include the vibrations that these energies lack. r²SCAN+rVV10's mean errors, with their shares of the enthalpies' mean size, were 0.17 eV (5%) for 19 sublimations of halides, 0.10 eV (9%) for 13 gaseous dimers and adducts, 0.31 eV (33%) for 9 gas reactions that each exchange two to four F for Cl (half of it from InF₃ alone) and 0.33 eV (35%) for 4 reactions that form gaseous acetylacetonates. In the first two groups its values mostly lie above the enthalpies. On r²SCAN+rVV10's structures the four shares were 4, 8, 50 and 52% in HSE06-D3(BJ); 11, 10, 39 and 46% in rev-vdW-DF2; 43, 42, 41 and 53% in RPBE; 4, 5, 35 and 24% in ωB97M-V.", "Energies are electronic ones, extrapolated to no smearing, with no zero-point, thermal or entropy terms and no spin–orbit coupling. They hold for this slab and coverage, and the slab's size wasn't varied for this case.", "No deeper bound state was searched for in this case."], "doubts": ["Some of these results are doubtful; see the notes after them."], "reacting_bonds": {"site_and_mechanism": "H goes to a bridging F that isn't bonded to that In atom", "bonds_to_form": ["O128–In102", "H127–F126"], "bonds_to_break": ["H127–O140"]}, "outcome": "No saddle was found on this path, and the barrier is unknown. A rough scan of the bonds' lengths rose 0.39 eV above both the path's start and the products apart.", "values": [{"quantity": "barrier", "definition": "No saddle was found, in r²SCAN+rVV10. The other methods didn't test that.", "eV": null}, {"quantity": "reaction energy", "definition": "The energy of the products apart less that of the reactants apart. It's negative where the step releases energy. The surface after is the lowest of 2 relaxed forms.", "eV": {"r²SCAN+rVV10": -0.77, "HSE06-D3(BJ)": -0.72, "rev-vdW-DF2": -0.43, "RPBE": 0.58, "ωB97M-V": -0.81}, "agreement": "The slab's 4 methods with dispersion agree on the sign, and span 0.38 eV, or 49% of r²SCAN+rVV10's value. RPBE, without dispersion, has the opposite sign to r²SCAN+rVV10."}], "notes": ["In the surface after, the ligand is on In111 and In97, and not on In102.", "DFT also converged a saddle of a proposed path, at -0.14 eV from the reactants apart, which isn't on the path that is given."], "states": {"about": "All of these are r²SCAN+rVV10's, unless a key names another method. An atom's number is its place in the cell, and a bonded neighbour is any atom within about 1.3 times the sum of the covalent radii, which at a saddle can be a mere contact. Energies count from the surface before the step, with any arriving gas far away. Stiff vibrations are the harmonic ones above 1300 cm⁻¹, of the atoms around the reacting bonds alone. A slab's gap and edges are those of the whole thin slab at its k-points, surface states and underside included, so they aren't the material's own. Those points omit Γ, so they can overstate even the slab's gap, and serve only to compare states. Where a molecule has no bound empty level, its LUMO is a state of its box. The dipole is the whole cell's, and is positive where its positive end is on top.", "in_order": [{"state": "the surface before the step", "is": "a minimum", "bonded_neighbours_Å": {"In102": "O85 2.11, O86 2.11, O84 2.11, F122 2.22, F123 2.22, F121 2.22", "F126": "In111 2.20, In104 2.27"}, "bader_charges_e": {"In102": 2.03, "F126": -0.79}, "gap_eV": {"r²SCAN+rVV10": 1.99, "HSE06-D3(BJ)": 2.96}, "band_edges_from_the_vacuum_eV": {"r²SCAN+rVV10": {"highest_filled": -7.25, "lowest_empty": -5.26}, "HSE06-D3(BJ)": {"highest_filled": -7.94, "lowest_empty": -4.98}}, "dipole_e_Å": 0.04}, {"state": "the arriving gas", "is": "a molecule of C₅H₂O₂F₆", "lengths_Å": {"H127–O140": 1.01}, "stiff_vibrations_per_cm": [1388, 1543, 1665, 2895], "bonded_neighbours_Å": {"H127": "O140 1.01", "O128": "C129 1.23", "O140": "H127 1.01, C135 1.31"}, "bader_charges_e": {"H127": 0.65, "O128": -1.15, "O140": -1.16}, "homo_lumo_gap_eV": {"r²SCAN+rVV10": 3.76, "HSE06-D3(BJ)": 4.67}}, {"state": "the path's start", "is": "a minimum", "energy_eV": -1.54, "lengths_Å": {"O128–In102": 4.56, "H127–F126": 1.01, "H127–O140": 1.42}, "stiff_vibrations_per_cm": [1422, 1626, 2431], "bonded_neighbours_Å": {"In102": "O84 2.09, O86 2.11, O85 2.12, F122 2.16, F123 2.20, F121 2.24", "F126": "H127 1.01, In104 2.23", "H127": "F126 1.01", "O128": "C129 1.25, In111 2.18", "O140": "C135 1.28, In97 2.33"}, "bader_charges_e": {"In102": 2.03, "F126": -0.76, "H127": 0.73, "O128": -1.22, "O140": -1.24, "sum over the atoms from the gas": -0.03}, "gap_eV": {"r²SCAN+rVV10": 2.03, "HSE06-D3(BJ)": 3.0}, "dipole_e_Å": 0.12, "other_bonds_since_the_reactants": "In97–O140 and In111–O128 formed, and In111–F126 parted"}, {"state": "the path's end", "is": "no minimum, but the point to which the atoms were dragged", "energy_eV": -0.38, "lengths_Å": {"O128–In102": 2.59, "H127–F126": 0.95, "H127–O140": 1.72}, "other_bonds_since_the_reactants": "In111–O128 and In111–O140 formed, and In111–F122 and In111–F126 parted"}, {"state": "the surface after the step", "is": "a minimum", "lengths_Å": {"O128–In102": 5.02}, "stiff_vibrations_per_cm": [1491, 1639], "bonded_neighbours_Å": {"In102": "O84 2.10, O86 2.11, O85 2.11, F122 2.18, F123 2.21, F121 2.23", "O128": "C129 1.26, In111 2.31", "O140": "C135 1.25, In97 2.24"}, "bader_charges_e": {"In102": 2.03, "O128": -1.23, "O140": -1.21}, "gap_eV": {"r²SCAN+rVV10": 2.01, "HSE06-D3(BJ)": 2.98}, "band_edges_from_the_vacuum_eV": {"r²SCAN+rVV10": {"highest_filled": -6.98, "lowest_empty": -4.97}, "HSE06-D3(BJ)": {"highest_filled": -7.68, "lowest_empty": -4.7}}, "dipole_e_Å": 0.3, "other_bonds_since_the_reactants": "In97–O140 and In111–O128 formed"}, {"state": "the leaving gas", "is": "a molecule of HF", "lengths_Å": {"H127–F126": 0.92}, "stiff_vibrations_per_cm": [4093], "bonded_neighbours_Å": {"F126": "H127 0.92", "H127": "F126 0.92"}, "bader_charges_e": {"F126": -0.72, "H127": 0.72}, "homo_lumo_gap_eV": {"r²SCAN+rVV10": 9.74, "HSE06-D3(BJ)": 10.74}}]}, "structures": {"about": "Positions in Å of the reacting groups and the atoms that hold them, with the vacuum along +z. The minima and saddles are r²SCAN+rVV10's. The slab is periodic in its plane, so two bonded atoms may be printed a cell apart.", "the path's start": "O84 15.99 0.99 12.26; O85 14.37 -1.94 12.26; O86 12.71 0.96 12.28; In97 9.24 -3.30 13.04; In102 14.37 -0.02 13.13; In104 7.13 0.07 13.29; In111 10.97 0.25 13.37; F121 14.40 1.89 14.29; F122 12.83 -1.00 14.28; F123 15.97 -0.98 14.30; F126 7.78 -0.58 15.32; H127 8.35 -1.41 15.31; O128 10.43 -0.35 15.39; C129 11.05 -0.95 16.29; C130 12.20 -0.19 17.00; F131 13.27 -0.97 17.17; F132 12.55 0.90 16.33; F133 11.77 0.19 18.22; C134 10.78 -2.25 16.75; C135 9.82 -3.04 16.15; C136 9.70 -4.49 16.64; F137 10.89 -5.08 16.77; F138 9.11 -4.50 17.85; F139 8.95 -5.22 15.81; O140 8.96 -2.69 15.27; H141 11.40 -2.68 17.52", "the surface after the step": "O84 15.98 0.98 12.28; O85 14.34 -1.93 12.29; O86 12.68 0.96 12.27; In97 9.24 -3.25 13.10; In102 14.34 -0.01 13.15; In104 7.10 0.10 13.17; In111 10.94 0.18 13.38; F121 14.37 1.89 14.31; F122 12.72 -0.88 14.32; F123 15.95 -0.97 14.32; O128 9.75 -1.12 14.87; C129 9.17 -0.93 15.97; C130 9.54 0.38 16.69; F131 9.22 0.38 17.99; F132 10.84 0.63 16.57; F133 8.87 1.40 16.11; C134 8.17 -1.72 16.54; C135 7.72 -2.92 15.99; C136 6.44 -3.54 16.59; F137 6.54 -4.86 16.71; F138 6.07 -3.02 17.76; F139 5.42 -3.30 15.70; O140 8.16 -3.58 15.03; H141 7.71 -1.37 17.45"}, "notes_on_the_results": {"doubts": ["The path's start is a minimum at -1.54 eV in r²SCAN+rVV10, in which H127–O140 parted already. No saddle was located for that, and the path covers only the way on from there."]}, "run_times": ["search for a molecule's low forms with the learned potential OrbMol-v2, 2 runs (2 to 15 atoms): 16 to 82 s each on 8 vCPUs (AMD EPYC).", "search for the step's paths with the learned potential PET-MAD and D3(BJ) (141 atoms): 8,689 s on 16 vCPUs (Intel Xeon).", "r²SCAN+rVV10 relaxation, with the learned potential PET-MAD choosing the steps, 10 runs (126 to 141 atoms): 103 to 978 s each on 16 vCPUs (AMD EPYC, Intel Xeon).", "r²SCAN+rVV10 single point, with a search for lower electronic states, 12 runs (126 to 141 atoms): 194 to 700 s each on 16 vCPUs (AMD EPYC, AMD EPYC 9755, Intel Xeon).", "r²SCAN+rVV10 relaxation of a molecule in the DFT code, with the learned potential PET-MAD choosing the steps, 3 runs (2 to 15 atoms): 15 to 44 s each on 8 vCPUs (AMD EPYC).", "r²SCAN+rVV10 single point of a molecule in the DFT code, with a search for lower electronic states, 4 runs (2 to 15 atoms): 14 to 38 s each on 8 vCPUs (AMD EPYC).", "r²SCAN+rVV10 search for saddles and their ends in the DFT code, with the learned potential PET-MAD choosing the steps (141 atoms): 20,955 s on 16 vCPUs (AMD EPYC).", "rev-vdW-DF2 single point of a molecule in the DFT code, with a search for lower electronic states, 3 runs (2 to 15 atoms): 14 to 22 s each on 8 vCPUs (AMD EPYC).", "RPBE single point of a molecule in the DFT code, with a search for lower electronic states, 3 runs (2 to 15 atoms): 8 to 12 s each on 8 vCPUs (AMD EPYC).", "HSE06-D3(BJ) single point of a molecule in the DFT code, with a search for lower electronic states, 2 runs (15 atoms): 17 to 19 s each on one H200.", "ωB97M-V single point of a molecule in the DFT code, with a search for lower electronic states, 2 runs (15 atoms): 18 to 22 s each on one H200.", "HSE06-D3(BJ) single point of a molecule in the DFT code, with a search for lower electronic states, 2 runs (2 atoms): 13 to 19 s each on 8 vCPUs (AMD EPYC).", "ωB97M-V single point of a molecule in the DFT code, with a search for lower electronic states, 2 runs (2 atoms): 36 to 66 s each on 8 vCPUs (AMD EPYC).", "rev-vdW-DF2 single point, with a search for lower electronic states, 3 runs (126 to 139 atoms): 174 to 425 s each on 16 vCPUs (AMD EPYC, AMD EPYC 9755).", "RPBE single point, with a search for lower electronic states, 3 runs (126 to 139 atoms): 143 to 443 s each on 16 vCPUs (AMD EPYC, AMD EPYC 9755).", "HSE06-D3(BJ) single point, with a search for lower electronic states, 2 runs (126 to 139 atoms): 31 to 41 s each on one H200.", "ωB97M-V single point, with a search for lower electronic states (126 atoms): 99 s on one H200.", "rev-vdW-DF2 single points on 2 structures in the DFT code, with a search for lower electronic states (141 atoms): 622 s on 16 vCPUs (AMD EPYC).", "RPBE single points on 2 structures in the DFT code, with a search for lower electronic states (141 atoms): 974 s on 16 vCPUs (Intel Xeon).", "HSE06-D3(BJ) single points on 2 structures in the DFT code, with a search for lower electronic states (141 atoms): 78 s on one H200.", "ωB97M-V single points on 2 structures in the DFT code, with a search for lower electronic states (141 atoms): 252 s on one H200.", "r²SCAN+rVV10 force constants by finite differences in the DFT code, 4 runs (126 to 141 atoms): 3,162 to 5,561 s each on 16 vCPUs (AMD EPYC, AMD EPYC 9755, Intel Xeon).", "r²SCAN+rVV10 force constants by finite differences in the DFT code, 2 runs (2 to 15 atoms): 41 to 146 s each on 8 vCPUs (AMD EPYC).", "HSE06-D3(BJ) single point, with a search for lower electronic states (139 atoms): 49 s on one H100.", "ωB97M-V single point, with a search for lower electronic states, 2 runs (139 atoms): 143 to 167 s each on one H100.", "search for low forms with the learned potential PET-MAD and D3(BJ) (139 atoms): 2,276 s on 16 vCPUs (AMD EPYC).", "r²SCAN+rVV10 relaxation of a molecule in the DFT code, with the learned potential OrbMol-v2 choosing the steps, 2 runs (2 to 15 atoms): 12 to 27 s each on 16 vCPUs (AMD EPYC).", "r²SCAN+rVV10 single point of a molecule in the DFT code, with a search for lower electronic states (15 atoms): 29 s on 16 vCPUs (AMD EPYC).", "rev-vdW-DF2 single point of a molecule in the DFT code, with a search for lower electronic states (15 atoms): 20 s on 16 vCPUs (AMD EPYC).", "RPBE single point of a molecule in the DFT code, with a search for lower electronic states (15 atoms): 13 s on 16 vCPUs (AMD EPYC)."]}